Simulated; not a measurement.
{"formula": "Ba2SrNpO6", "space_group": "P2_1/c", "property": "Mössbauer parameters", "of": {"nucleus": "237Np"}, "method": {"name": "r²SCAN", "program": "dft", "known_error": "In our tests its isomer shifts missed 6 measured ones by 6 mm/s on average, of a range of 92."}, "notes": ["The parameters are for atoms at rest. They are calculated with harder PAW data than usual. Velocities are for the γ ray of 59.54 keV. They are calculated without the U, on the structure and in the magnetic order that r²SCAN+U gave. The coupling is eQVzz, for the ground level's tabulated quadrupole moment Q of +3886 mb (Stone, IAEA, INDC(NDS)-0833, 2021).", "The isomer shift is against NpAl₂, from the density at the nucleus by a straight line that is fitted to the measured shifts of 6 sites. So few sites, of which only one is in a metal, make the known error itself unsure. The one of Np(VI) was missed by 16 mm/s when it was left out of the fit. We haven't compared this nucleus's calculated couplings with measured ones.", "Spin–orbit coupling is left out, which can move the gradients at and beside Np. In our tests it moved some heavy elements' by next to nothing, and Bi's in Bi₂Se₃ by over half.", "The gradients are those of the magnetic state, whose order, uneven filling of the orbitals or slight distortion can give a site a gradient or an asymmetry that the structure's symmetry forbids.", "The line was fitted to shifts from −57 to +35 mm/s, so one outside that range may be further off.", "The remaining notes are on the crystal's structure and ground state.", "The ground state's moments on neptunium are the spins alone, without the orbital moments that spin–orbit coupling brings. The real moments on neptunium, and their order, may be quite different, or they may vanish.", "With spin–orbit coupling a gap in r²SCAN+U is usually too narrow, so it needn't be nearer the real one than the gap without.", "r²SCAN+U can choose the wrong magnetic order, or give one to a crystal that really has none."], "caution": "The crystal's structure or ground state is in some doubt; see the notes after the results.", "structure": {"cell": {"a": 6.236, "b": 6.271, "c": 10.767, "beta": 125.05}, "sites": [["Ba", "4e", 0.2575, 0.0322, 0.7495], ["Sr", "2a", 0, 0, 0], ["Np", "2d", 0.5, 0, 0.5], ["O", "4e", 0.1883, 0.0277, 0.2737], ["O", "4e", 0.2794, 0.6927, 0.0419], ["O", "4e", 0.3606, 0.2356, 0.0503]], "relaxed_in": "r²SCAN+U (U = 1 eV on Np)", "starting_structure": "a calculated one from the Alexandria database"}, "values": {"sites": {"Np": {"isomer_shift_mm_per_s": -63, "quadrupole_coupling_mm_per_s": null}}}, "ground_state": {"method": "r²SCAN+U", "program": "dft", "energy_above_hull_meV_per_atom": 0, "magnetic_order": "antiferromagnetic", "kind_of_order_is_decided_in_this_method": false}, "notes_on_the_results": {"notes": ["At Np the calculation gives a quadrupole coupling eQVzz of +15.01 mm/s, from Vzz = +7.67 at 40° to its shortest bond (to O) and η = 0.73, with Vzz in 10²¹ V/m².", "No quadrupole coupling is given as a value, since the f shell may be partly filled, and this calculation can't be relied on for which of its orbitals are filled.", "No hyperfine field is given, since at Np it usually comes mostly from the 5f electrons' orbital moment, which needs spin–orbit coupling.", "The remaining notes are on the crystal's structure and ground state.", "The magnetic order is undecided, since the lowest states are too close to rank with confidence.", "The electrons with a U may settle in several states, and this is the lowest that a search found in this cell.", "The ground state's band edges weren't searched for again with spin–orbit coupling, so its gap with that may be too wide."]}, "run_times": {"this_property": ["r²SCAN single point, 2 runs (40 atoms, spin-polarised): 34 s (18 k-points) and 44 s (54 k-points) on 16 vCPUs (AMD EPYC).", "r²SCAN single point with electric field gradients (40 atoms, 54 k-points, spin-polarised, 800 eV cutoff): 1.7 min on 16 vCPUs (AMD EPYC).", "Together these used 48 vCPU-minutes."]}}